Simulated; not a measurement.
{"formula": "Au4Zn8Ga", "space_group": "Pmm2", "property": "optical response and colour of a metal", "method": {"name": "r²SCAN", "program": "dft", "known_error": "In our tests on 21 metals, its reflectance near 633 nm missed the measured one by 4 percentage points in the median, but by 19 to 28 in copper, TiN and AuAl₂, and in an earlier test by 38 in VN."}, "notes": ["The spectrum is that of independent particles, without local fields or spin–orbit coupling. The free electrons' damping isn't calculated, but taken as 0.1 eV. The transitions between bands are smeared by 0.1 eV, and their lifetimes, which would smooth peaks and dips, are left out.", "A reflectance is a flat surface's at normal incidence, and the colour is that of its mirror reflection in daylight. They and ε are means over polarisations. The film is free-standing and has that mean ε, and the sunlight is AM1.5G. The sphere is far smaller than the wavelength, and a value for a range is a mean over photon energy.", "r²SCAN puts the filled d bands of Au too high, so any transitions from them begin too low, in a true metal by some tenths of an eV.", "The lowest plasmon is taken as the first energy at which ε₁ rises through zero with an ε₂ under 2, or under 5 if that zero is sharp. The strongest peak of energy loss can lie far higher. Over 8 eV ε₁ often grazes zero, so the plasmon can be many eV wide, and another zero could have counted. Its energy hasn't been tested against measurement."], "structure": {"cell": {"a": 2.749, "b": 4.273, "c": 18.427}, "sites": [["Au", "1a", 0, 0, 0], ["Au", "1b", 0, 0.5, 0.1807], ["Au", "1c", 0.5, 0, 0.4816], ["Au", "1d", 0.5, 0.5, 0.6745], ["Zn", "1a", 0, 0, 0.3425], ["Zn", "1a", 0, 0, 0.6023], ["Zn", "1b", 0, 0.5, 0.4396], ["Zn", "1b", 0, 0.5, 0.9004], ["Zn", "1c", 0.5, 0, 0.1425], ["Zn", "1c", 0.5, 0, 0.866], ["Zn", "1d", 0.5, 0.5, 0.0461], ["Zn", "1d", 0.5, 0.5, 0.307], ["Ga", "1a", 0, 0, 0.7446]], "relaxed_in": "r²SCAN", "starting_structure": "a calculated one from the Alexandria database"}, "values": {"unscreened_plasma_energy_of_free_electrons_eV": 6.32, "least_unscreened_plasma_energy_over_polarisations_eV": 5.43, "polarisation_of_plasmon_and_onset": "along b", "lowest_plasmon_eV": 10.79, "interband_onset_eV": null, "reflectance_percent": {"450 nm": 65, "550 nm": 74, "633 nm": 73, "650 nm": 73}, "permittivity_at_633_nm": {"ε1": -17, "ε2": 21}, "interband_ε2": {"0.5 eV": 130, "0.75 eV": 79, "1 eV": 48, "1.25 eV": 33, "1.5 eV": 23, "2 eV": 20, "3 eV": 12, "5 eV": 4.1}, "plasmonic_quality_−ε1/ε2_at_633_nm": 0.82, "colour_CIELAB": {"L*": 88, "a*": -1, "b*": 6, "C*": 6}, "sunlight_absorbed_by_an_opaque_piece_percent": 24, "daylight_through_a_10_nm_film_percent": 22, "width_of_hyperbolic_range_eV": 0.0, "absorption_of_a_small_sphere_in_water_um2_per_um3": {"400 to 700 nm": 14, "700 to 1350 nm": 2.7}, "mean_interband_ε2_from_800_to_2500_nm": 57}, "ground_state": {"method": "r²SCAN", "program": "dft", "energy_above_hull_meV_per_atom": 105, "magnetic_order": "none"}, "notes_on_the_results": {"notes": ["The free electrons' plasma energy is 6.32 eV (6.2 along a, 7.2 along b and 5.4 along c). The plasmon is given for light polarised along b, where the crystal conducts best. With the transitions between bands, the lowest plasmon lies at 10.79 eV, where that polarisation's ε₁ rises through zero and ε₂, with the free electrons' part, is 1.7.", "For light polarised along b, the ε₂ of the transitions between bands is already over 1 at 0.3 eV, the lowest energy that is looked at, so no onset is given. A clear window, in which it stays under 1 just above the plasmon, is looked for only where the plasmon lies under 5 eV.", "At 633 nm, by axis, ε is −10 + 26i along a, −19 + 15i along b and −22 + 22i along c. Depending on the polarisation, it reflects 66% along a, 77% along b and 77% along c, a contrast of 11 points.", "The absorption of a small sphere of it in water has no strong, clear peak between 0.5 and 5 eV, but rises to 131 μm² per μm³ by 5 eV. The sphere's plasmon needs ε₁ near −3.5 and a small ε₂."]}, "run_times": {"this_property": ["r²SCAN single point with independent-particle optics (13 atoms, 288 k-points, 144-point k-mesh for the optics, 162 bands, k·p interpolation between the k-points): 5.1 min on 4 vCPUs (Intel Xeon)."]}}